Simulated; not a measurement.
{"formula": "Sr2NiRh2", "space_group": "Cmce", "property": "electric field gradients and quadrupole couplings", "method": {"name": "r²SCAN", "program": "our DFT code", "known_error": "In our tests on 74 crystals, none a known magnet or with a U, 83 quadrupole couplings lay typically 10% from the measured ones, but small ones can be far off, and in four salts with nearly degenerate d orbitals Fe's Mössbauer splittings were mostly 1.6 to 3 times too large."}, "notes": ["The gradients are for atoms at rest. Vzz is the tensor's principal value of largest size. A coupling is the size of eQVzz/h, for the isotope's tabulated quadrupole moment Q (Stone, IAEA, INDC(NDS)-0833, 2021).", "The gradient at Ni is less sure than the known error says. In our repeats of gradients over 0.3 × 10²¹ V/m² that passed our other checks, our DFT code's and VASP's sizes differed by over a quarter at 17 of 48 sites of Ni and 12 of 44 of Ir, against 4% of all others.", "The gradients are those of the magnetic state, whose order, uneven filling of the orbitals or slight distortion can give a site a gradient or an asymmetry that the structure's symmetry forbids. Where it makes a site's atoms differ, the largest is given. An NQR line leaves out the hyperfine field of that order, which would split it.", "The remaining notes are on the crystal's structure and ground state.", "r²SCAN can give a metal moments that are too large, or that the real one lacks, and can choose the wrong order."], "caution": "Some of these results are doubtful; see the notes after them.", "values": {"sites": {"Sr": {"Vzz_1e21_V_per_m2": -5.57, "asymmetry": 0.76, "isotope": "87Sr", "quadrupole_coupling_size_MHz": 41.1, "highest_NQR_line_MHz": 6.52}, "Ni": {"Vzz_1e21_V_per_m2": -5.1, "asymmetry": 0.84, "Vzz_axis": "along a", "isotope": "61Ni", "quadrupole_coupling_size_MHz": 20.0, "highest_NQR_line_MHz": 11.1}, "Rh": {"Vzz_1e21_V_per_m2": 3.75, "asymmetry": 0.53}}}, "structure": {"cell": {"a": 5.304, "b": 10.501, "c": 7.853}, "sites": [["Sr", "8f", 0, 0.157, 0.4066], ["Ni", "4a", 0, 0, 0], ["Rh", "8e", 0.25, 0.419, 0.25]], "relaxed_in": "r²SCAN", "starting_structure": "a calculated one, made by putting other elements into a structure from the Materials Project or the Crystallography Open Database and relaxing it with the learned potential PET-OMat"}, "ground_state": {"method": "r²SCAN", "program": "our DFT code", "energy_above_hull_meV_per_atom": 11, "magnetic_order": "antiferromagnetic", "kind_of_order_is_decided_in_this_method": false}, "notes_on_the_results": {"notes": ["By Löwdin's projections, Ni's d orbitals hold 8.75 electrons, and dxy + dx²−y² − (dxz + dyz)/2 − dz² is −0.21, with z along the axis of Vzz. These counts move charge from anions to cations, so they compare only between sites with like neighbours, and to about 0.03 electron. A positive imbalance makes Vzz more positive, but uneven p orbitals, which aren't counted, often outweigh it.", "At Sr and Rh, a coarser mesh of k-points may change the gradient by up to a quarter, or by 0.04 × 10²¹ V/m² where it is small.", "Where the asymmetry is near 1, Vzz's sign and axis say little.", "The remaining notes are on the crystal's structure and ground state.", "The magnetic order is undecided, since the lowest states are too close to rank with confidence."]}, "run_times": {"this_property": ["Our DFT code, r²SCAN single point with electric field gradients, 2 runs (20 atoms, spin-polarised): 55 s (210 k-points) and 82 s (432 k-points) on 16 vCPUs (AMD EPYC).", "Our DFT code, r²SCAN single point (20 atoms, 240 k-points, spin-polarised): 64 s on 16 vCPUs (AMD EPYC).", "Together these used 54 vCPU-minutes."]}}